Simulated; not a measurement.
{"series": "CH3CCH3* → CH3CCH2* + H*, on the clean faces of conductors", "what_changes": "the face", "about": "These values are gathered from the members' own records, and the series may have further members that aren't given here. A pair of members is compared in the methods that have both. The methods disagree on it if two put it in opposite orders, each by more than any stated margin, and it's otherwise too close to tell if one is within that margin. Signs are counted likewise. A percentage is null where the mean size is within the margin. Agreement between methods doesn't show that they're right.", "quantities": [{"quantity": "the reaction's energy, in eV", "methods_and_checks": ["Plane-wave PAW DFT. rev-vdW-DF2 made the structures and vibrations, from starts that learned potentials proposed, and r²SCAN+rVV10, optB88-vdW and RPBE are single points on those structures. optB88-vdW is close kin to rev-vdW-DF2, so their agreement shows little, and RPBE has no dispersion, so it binds large fragments too weakly. A star marks what is adsorbed. Each fragment is alone in its cell on a clean face, where a film that grows is crowded and rough. Energies are electronic, with no zero-point energy unless they say so. Against 9 binding energies of H, O and small molecules on Ru, Rh and Ir, derived from measurements, the mean absolute error was 0.33 eV (29% of the mean size) in rev-vdW-DF2, 0.49 (43%) in r²SCAN+rVV10, 0.33 (29%) in optB88-vdW and 0.29 (25%) in RPBE. In rev-vdW-DF2, all of them were too strong. RPBE's error is mostly that of NH₃ and two alkanes, which it binds too weakly or not at all. In rev-vdW-DF2, 7 differences between them of over 0.2 eV (0.61 on average) were 25% off, and 100% had the right sign. So rev-vdW-DF2 missed our pass mark (0.2 eV and 25%, with differences under 50% off and 85% right in sign). Trends between faces are barely tested. No measured case had a halogen, a precursor or a large ligand, or was on Mo or a compound."], "members": [{"member": "Al₃Ti(110)", "rev-vdW-DF2": 0.34, "r²SCAN+rVV10": 0.3, "optB88-vdW": 0.38, "RPBE": 0.43}, {"member": "C49-TiSi₂(021)", "rev-vdW-DF2": -0.29, "r²SCAN+rVV10": -0.36, "optB88-vdW": -0.25, "RPBE": -0.18}, {"member": "C54-TiSi₂(111)", "rev-vdW-DF2": -0.27, "r²SCAN+rVV10": -0.31, "optB88-vdW": -0.23, "RPBE": -0.11}, {"member": "C54-TiSi₂(131)", "rev-vdW-DF2": 0.04, "r²SCAN+rVV10": 0.09, "optB88-vdW": 0.06, "RPBE": 0.22}, {"member": "CoSi(100)", "rev-vdW-DF2": -0.13, "r²SCAN+rVV10": -0.08, "optB88-vdW": -0.14, "RPBE": -0.11}, {"member": "NiAl(100)", "rev-vdW-DF2": -0.29, "r²SCAN+rVV10": -0.38, "optB88-vdW": -0.32, "RPBE": -0.19}, {"member": "NiSi(010)", "rev-vdW-DF2": 0.05, "r²SCAN+rVV10": -0.11, "optB88-vdW": 0.07, "RPBE": 0.08}, {"member": "NiSi(111)", "rev-vdW-DF2": -0.97, "r²SCAN+rVV10": -1.13, "optB88-vdW": -0.98, "RPBE": -0.97}, {"member": "NiSi₂(111)", "rev-vdW-DF2": -0.24, "r²SCAN+rVV10": -0.38, "optB88-vdW": -0.32, "RPBE": -0.41}, {"member": "Ni₂Al₃(10-11)", "rev-vdW-DF2": 0.09, "r²SCAN+rVV10": -0.04, "optB88-vdW": 0.06, "RPBE": 0.32}, {"member": "TiN(100)", "rev-vdW-DF2": 0.41, "r²SCAN+rVV10": 0.21, "optB88-vdW": 0.2, "RPBE": -0.01}, {"member": "W(110)", "rev-vdW-DF2": -1.18, "r²SCAN+rVV10": -1.3, "optB88-vdW": -1.15, "RPBE": -1.17}, {"member": "tetragonal MoSi₂(110)", "rev-vdW-DF2": -0.03, "r²SCAN+rVV10": 0.01, "optB88-vdW": 0.04, "RPBE": 0.15}, {"member": "tetragonal WSi₂(112)", "rev-vdW-DF2": -0.28, "r²SCAN+rVV10": -0.35, "optB88-vdW": -0.36, "RPBE": -0.53}, {"member": "γ-TiAl(110)", "rev-vdW-DF2": -0.57, "r²SCAN+rVV10": -0.66, "optB88-vdW": -0.44, "RPBE": -0.11}, {"member": "η₂-CuAl(001)", "rev-vdW-DF2": 0.19, "r²SCAN+rVV10": 0.13, "optB88-vdW": 0.15, "RPBE": 0.26}, {"member": "θ-CuAl₂(101)", "rev-vdW-DF2": -0.11, "r²SCAN+rVV10": -0.31, "optB88-vdW": -0.1, "RPBE": -0.06}], "agreement": {"margin": 0.05, "all methods but RPBE": {"on_each_member's_sign": {"agree": 13, "disagree": 1, "too_close_to_tell": 3}, "on_each_pair's_order": {"agree": 111, "disagree": 2, "too_close_to_tell": 23}}, "all methods": {"on_each_member's_sign": {"agree": 12, "disagree": 1, "too_close_to_tell": 4}, "on_each_pair's_order": {"agree": 97, "disagree": 13, "too_close_to_tell": 26}}, "r²SCAN+rVV10 against rev-vdW-DF2": {"on_each_member's_sign": {"agree": 13, "disagree": 0, "too_close_to_tell": 4}, "on_each_pair's_order": {"agree": 113, "disagree": 2, "too_close_to_tell": 21}, "mean_difference": -0.0841, "mean_absolute_difference_as_percent_of_the_mean_size": 31.2, "mean_absolute_difference_in_changes_between_members_as_percent_of_their_mean_size": 20.1}, "optB88-vdW against rev-vdW-DF2": {"on_each_member's_sign": {"agree": 14, "disagree": 0, "too_close_to_tell": 3}, "on_each_pair's_order": {"agree": 117, "disagree": 1, "too_close_to_tell": 18}, "mean_difference": -0.00529, "mean_absolute_difference_as_percent_of_the_mean_size": 16.2, "mean_absolute_difference_in_changes_between_members_as_percent_of_their_mean_size": 17.4}, "RPBE against rev-vdW-DF2": {"on_each_member's_sign": {"agree": 13, "disagree": 0, "too_close_to_tell": 4}, "on_each_pair's_order": {"agree": 103, "disagree": 12, "too_close_to_tell": 21}, "mean_difference": 0.05, "mean_absolute_difference_as_percent_of_the_mean_size": 46.2, "mean_absolute_difference_in_changes_between_members_as_percent_of_their_mean_size": 46.2}}}, {"quantity": "the barrier, as the rise from the reactants to the highest of them, the top and the products, in eV", "methods_and_checks": ["Plane-wave PAW DFT. rev-vdW-DF2 made the structures and vibrations, from starts that learned potentials proposed, and r²SCAN+rVV10, optB88-vdW and RPBE are single points on those structures. optB88-vdW is close kin to rev-vdW-DF2, so their agreement shows little, and RPBE has no dispersion, so it binds large fragments too weakly. A star marks what is adsorbed. Each fragment is alone in its cell on a clean face, where a film that grows is crowded and rough. Energies are electronic, with no zero-point energy unless they say so. Against 15 barriers of small molecules on Ru, Rh, Ir and NiAl, derived from measurements (three are those of functionals that match molecular beams, one of them RPBE), the mean absolute error was 0.41 eV (46% of the mean size) in rev-vdW-DF2, 0.50 (55%) in r²SCAN+rVV10, 0.35 (39%) in optB88-vdW and 0.16 (18%) in RPBE. On average rev-vdW-DF2 put the 7 from the gas 0.56 eV (77%) too low, the 5 splittings on the surface 0.29 eV (31%) too low and the 3 recombinations 0.28 eV (22%) too high. In rev-vdW-DF2, 29 differences between them of over 0.2 eV (0.87 on average) were 58% off, and 86% had the right sign. So rev-vdW-DF2 missed our pass mark (0.2 eV and 25%, with differences under 50% off and 85% right in sign). RPBE met it. Trends between faces are barely tested. No measured case had a halogen, a precursor or a large ligand, or was on Mo or a silicide."], "members": [{"member": "Al₃Ti(110)", "rev-vdW-DF2": 1.22, "r²SCAN+rVV10": 1.22, "optB88-vdW": 1.29, "RPBE": 1.33}, {"member": "C49-TiSi₂(021)", "rev-vdW-DF2": 0.49, "r²SCAN+rVV10": 0.49, "optB88-vdW": 0.55, "RPBE": 0.62}, {"member": "C54-TiSi₂(111)", "rev-vdW-DF2": 0.41, "r²SCAN+rVV10": 0.41, "optB88-vdW": 0.48, "RPBE": 0.54}, {"member": "C54-TiSi₂(131)", "rev-vdW-DF2": 0.55, "r²SCAN+rVV10": 0.66, "optB88-vdW": 0.51, "RPBE": 0.48}, {"member": "CoSi(100)", "rev-vdW-DF2": 0.25, "r²SCAN+rVV10": 0.27, "optB88-vdW": 0.27, "RPBE": 0.28}, {"member": "NiAl(100)", "rev-vdW-DF2": 0.96, "r²SCAN+rVV10": 0.97, "optB88-vdW": 0.96, "RPBE": 1.07}, {"member": "NiSi(010)", "rev-vdW-DF2": 0.92, "r²SCAN+rVV10": 0.95, "optB88-vdW": 1.01, "RPBE": 1.0}, {"member": "NiSi(111)", "rev-vdW-DF2": 0.94, "r²SCAN+rVV10": 1.0, "optB88-vdW": 0.91, "RPBE": 0.81}, {"member": "NiSi₂(111)", "rev-vdW-DF2": 0.44, "r²SCAN+rVV10": 0.4, "optB88-vdW": 0.43, "RPBE": 0.36}, {"member": "Ni₂Al₃(10-11)", "rev-vdW-DF2": 1.07, "r²SCAN+rVV10": 1.1, "optB88-vdW": 1.06, "RPBE": 1.17}, {"member": "TiN(100)", "rev-vdW-DF2": 1.14, "r²SCAN+rVV10": 1.05, "optB88-vdW": 0.99, "RPBE": 0.94}, {"member": "W(110)", "rev-vdW-DF2": 0.02, "r²SCAN+rVV10": 0.01, "optB88-vdW": 0.05, "RPBE": 0.03}, {"member": "tetragonal MoSi₂(110)", "rev-vdW-DF2": 0.65, "r²SCAN+rVV10": 0.79, "optB88-vdW": 0.68, "RPBE": 0.62}, {"member": "tetragonal WSi₂(112)", "rev-vdW-DF2": 0.84, "r²SCAN+rVV10": 0.89, "optB88-vdW": 0.82, "RPBE": 0.73}, {"member": "γ-TiAl(110)", "rev-vdW-DF2": 0.89, "r²SCAN+rVV10": 0.88, "optB88-vdW": 1.05, "RPBE": 1.29}, {"member": "η₂-CuAl(001)", "rev-vdW-DF2": 1.06, "r²SCAN+rVV10": 1.06, "optB88-vdW": 1.06, "RPBE": 1.1}, {"member": "θ-CuAl₂(101)", "rev-vdW-DF2": 0.97, "r²SCAN+rVV10": 0.93, "optB88-vdW": 1.03, "RPBE": 1.04}], "agreement": {"margin": 0.05, "all methods but RPBE": {"on_each_member's_sign": {"agree": 16, "disagree": 0, "too_close_to_tell": 1}, "on_each_pair's_order": {"agree": 106, "disagree": 6, "too_close_to_tell": 24}}, "all methods": {"on_each_member's_sign": {"agree": 16, "disagree": 0, "too_close_to_tell": 1}, "on_each_pair's_order": {"agree": 103, "disagree": 15, "too_close_to_tell": 18}}, "r²SCAN+rVV10 against rev-vdW-DF2": {"on_each_member's_sign": {"agree": 16, "disagree": 0, "too_close_to_tell": 1}, "on_each_pair's_order": {"agree": 119, "disagree": 0, "too_close_to_tell": 17}, "mean_difference": 0.0153, "mean_absolute_difference_as_percent_of_the_mean_size": 5.0, "mean_absolute_difference_in_changes_between_members_as_percent_of_their_mean_size": 15.3}, "optB88-vdW against rev-vdW-DF2": {"on_each_member's_sign": {"agree": 16, "disagree": 0, "too_close_to_tell": 1}, "on_each_pair's_order": {"agree": 108, "disagree": 4, "too_close_to_tell": 24}, "mean_difference": 0.0194, "mean_absolute_difference_as_percent_of_the_mean_size": 6.6, "mean_absolute_difference_in_changes_between_members_as_percent_of_their_mean_size": 18.8}, "RPBE against rev-vdW-DF2": {"on_each_member's_sign": {"agree": 16, "disagree": 0, "too_close_to_tell": 1}, "on_each_pair's_order": {"agree": 109, "disagree": 12, "too_close_to_tell": 15}, "mean_difference": 0.0347, "mean_absolute_difference_as_percent_of_the_mean_size": 14.3, "mean_absolute_difference_in_changes_between_members_as_percent_of_their_mean_size": 38.6}}}]}